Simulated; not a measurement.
{"formula": "Cs2KAlBi2", "space_group": "Ibam", "property": "band gap", "method": {"name": "HSE06, without phonons or spin–orbit coupling, but for the values that name the coupling", "program": "dft", "known_error": "In our tests on 56 compounds of Tl, Pb or Bi, HSE06 without spin–orbit coupling missed the measured gap by 0.5 eV on average, and was usually too wide."}, "notes": ["HSE06's band edges were sought on its k-mesh, at points where the ground state's bands lie at or near their edges, and where its own levels pointed to a narrower gap. So a place that symmetry doesn't fix is usually taken from those bands, and is only rough.", "The change that spin–orbit coupling makes to the gap is from HSE06 made self-consistent with it.", "The gap with the coupling is the one to compare with measurement.", "In our tests on 16 gaps under 4 eV, HSE06 with the coupling was 0.2 eV narrower than measured on average, and it can be 1 eV narrower in an ionic crystal.", "Coordinates of k are in the reciprocal axes of the conventional cell.", "The remaining notes are on the crystal's structure and ground state.", "The ground state's two gaps alone don't show whether spin–orbit coupling has inverted the bands."], "caution": "Some of these results are doubtful; see the notes after them.", "structure": {"cell": {"a": 8.094, "b": 16.752, "c": 7.458}, "sites": [["Cs", "8j", 0.252, 0.3293, 0], ["K", "4a", 0, 0, 0.25], ["Al", "4b", 0.5, 0, 0.25], ["Bi", "8j", 0.1865, 0.5915, 0]], "relaxed_in": "r²SCAN+rVV10", "starting_structure": "a calculated one from the Alexandria database"}, "values": {"band_gap_eV": 0.98, "gap_type": "indirect", "valence_top_at": "near k = (0, 0.57, 0)", "conduction_bottom_at": "Γ", "least_direct_gap_eV": 1.04, "least_direct_gap_at": "Γ", "band_gap_with_spin_orbit_eV": 0.56, "least_direct_gap_with_spin_orbit_eV": 0.62}, "ground_state": {"method": "r²SCAN+rVV10", "program": "dft", "energy_above_hull_meV_per_atom": 0, "band_gap_eV": 0.78, "band_gap_with_spin_orbit_eV": 0.48, "magnetic_order": "none"}, "notes_on_the_results": {"notes": ["At their nearest, the two edges' k-points lie 0.22 Å⁻¹ apart.", "In so narrow a gap the coupling may have inverted the bands, which this calculation doesn't check."]}, "run_times": {"this_property": ["HSE06 single point with band energies, 2 runs (12 atoms, 32 k-points, bands at 7 k-points): 26 to 28 s each on 32 vCPUs (Intel Xeon).", "HSE06 single point with band energies (12 atoms, 9 k-points, bands at 9 k-points): 40 s on 16 vCPUs (Intel Xeon).", "HSE06+SOC single point with band energies (12 atoms, 32 k-points, bands at 2 k-points): 2.2 min on 32 vCPUs (Intel Xeon).", "Together these used 1.8 vCPU-hours."]}}